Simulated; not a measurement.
{"title": "Mo dissolved in Ta", "series": ["Guests in Ta, on the host's site", "Mo in elemental metals, on the host's site"], "method": "Plane-wave PAW DFT in our DFT code, in a neutral periodic cell of the ideal crystal, of fixed size, at 0 K, with no zero-point energy or spin–orbit coupling. The learned potential PET-OMat-S 1.0 proposed starting structures, and gives none of the values. r²SCAN relaxed them with quicker settings: a 2×2×2 k-mesh, a smearing of 0.2 eV, coarser grids, larger cores for a host's late metals, and plane waves that fade out around 390 eV. r²SCAN's energies are single points at those structures, on a 5×5×5 mesh (interpolated from a coarser one) with that cutoff at 450 eV and a search for lower electronic and magnetic states, and are extrapolated from a smearing of 0.1 eV to none. PBEsol, RPBE and optB86b-vdW gave single points on the coarse mesh, with spin only where r²SCAN has moments and with those structures stretched to each one's own lattice, and take r²SCAN's correction for the mesh. Tantalum has 13 valence electrons.", "definitions": "A solution energy is that of putting one guest atom in the crystal, and is positive where that costs energy. The guest comes from body-centred cubic Mo. A removed host atom joins the host. A relaxation volume is by how much the defect would swell a free crystal, from the cell's pressure. The strain energy is roughly what that swelling would take off the solution energy, and hasn't been taken off. A route's highest saddle includes the making of any vacancy, and so is its activation energy in equilibrium, along its easiest direction. Routes and sites that aren't listed aren't compared, and may be lower.", "known_errors": "These solution energies haven't been checked against measurements. In metals, solutes' activation energies by vacancies were on average 6% off the measured ones, and their differences 74%. That misses our mark for the differences. In tests, a final mesh 1.6 times as dense moved 9 solution energies by 0.03 eV on average (0.9% of their size, and 0.06 eV at most). Cells of twice the size moved 15 solution energies by 0.05 eV on average (1.4% of their size, and 0.19 eV at most). VASP in our DFT code's place moved 9 solution energies by 0.01 eV on average (0.3% of their size, and 0.03 eV at most).", "host": {"name": "Ta", "structure": "body-centred cubic", "space_group": "Im-3m (229)", "r²SCAN lattice constants, Å": [3.305, 3.305, 3.305], "r²SCAN bulk modulus, GPa": 201, "supercell": "108 sites, at least 14.02 Å from their images"}, "sites": {"on the Ta site": {"solution energy, eV": {"r²SCAN": -0.39, "PBEsol": -0.32, "RPBE": -0.34, "optB86b-vdW": -0.33}, "agreement": "r²SCAN, PBEsol, RPBE and optB86b-vdW put it from -0.39 to -0.32 eV, a spread of 18% of r²SCAN's value.", "in r²SCAN": {"guest's nearest atoms' distances, Å": {"Ta": [2.8, 2.8, 2.8, 2.8, 2.8, 2.8, 2.8, 2.8, 3.34, 3.34, 3.34, 3.34, 3.34, 3.34]}, "guest's Bader charge, e": -0.65, "guest's Bader volume, Å³": 18.7, "guest's moment, μB": 0.0, "relaxation volume, Å³": -2.8, "those distances in the perfect crystal, Å": {"Ta": [2.86, 2.86, 2.86, 2.86, 2.86, 2.86, 2.86, 2.86, 3.31, 3.31, 3.31, 3.31, 3.31, 3.31]}, "guest's distance from the site, Å": 0.0, "largest move of a host atom, Å": 0.06, "strain energy of the fixed cell, eV": 0.0, "atoms around the guest (x y z from it, Å)": "Ta 1.62 -1.62 -1.62; Ta 1.62 1.62 1.62; Ta -1.62 -1.62 1.62; Ta -1.62 1.62 1.62; Ta -1.62 -1.62 -1.62; Ta 1.62 1.62 -1.62; Ta 1.62 -1.62 1.62; Ta -1.62 1.62 -1.62; Ta 0.00 -3.34 0.00; Ta -3.34 0.00 0.00; Ta 3.34 0.00 0.00; Ta 0.00 0.00 3.34; Ta 0.00 3.34 0.00; Ta 0.00 0.00 -3.34"}}}, "compared": {"each route's highest saddle over the guest on its lowest site, eV": {"by vacancies": {"r²SCAN": 4.4, "PBEsol": 4.5, "RPBE": 4.06, "optB86b-vdW": 4.38}}}, "run_times": ["r²SCAN relaxation of the perfect supercell, in our DFT code (108 atoms): 93 s on 16 vCPUs (AMD EPYC).", "r²SCAN single points at the full cutoff, on the fine mesh with a search for lower electronic states, and on the coarse mesh, in our DFT code, 2 runs (108 atoms): 744 to 1,399 s each on 16 vCPUs (AMD EPYC).", "single points in PBEsol, RPBE, optB86b-vdW, in our DFT code, 2 runs (108 atoms): 172 to 307 s each on 8 vCPUs (AMD EPYC).", "relaxations of a reference crystal or molecule in each functional, in our DFT code, 4 runs (1 atoms): 5 to 10 s each on 8 vCPUs (AMD EPYC).", "a search for single sites' forms with the learned potential PET-OMat-S 1.0, which only proposes structures (108 atoms): 47 s on 4 vCPUs (AMD EPYC).", "r²SCAN relaxations of one site, in our DFT code (108 atoms): 354 s on 8 vCPUs (AMD EPYC)."]}